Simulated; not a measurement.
{"material": "amorphous Ge₀.₈Si₀.₂O₂ on 4H-SiC", "family": "amorphous insulators on GaN and silicon carbide", "design": {"channel": "4H-SiC", "host": "Ge", "guest": "Si", "share": 0.2, "nitrogen": 0}, "what": "one cell of amorphous Ge₀.₈Si₀.₂O₂", "formula": "Ge32O80Si8", "method": "Quenched from the melt with the learned potential PET-MAD, which also gave the vibrations, and relaxed with its cell in r²SCAN (our DFT code). The gap with vibrations is from one snapshot, so its difference from the gap at rest is noisy. A gap is at Γ. It passes over one filled level for every 20 anions, and up to as many empty ones that are spread over fewer than ten atoms. The optical permittivity is from r²SCAN in VASP.", "check_against_measurements": {"summary": "Barriers for holes were compared with 18 photoemission values from three groups, mostly of simple oxides on GaN. A change of insulator within one group's values was 0.63 eV off, against 1.03 eV for predicting no change, but among the metal oxides alone it was hardly better than predicting no change. Barriers for electrons failed the same check (1.6 eV off, no better than no change), and oxynitrides, the interface's own dipole and the other properties are unchecked.", "properties": {"barrier for holes": {"bar": "missed, with an error in a change of 0.63 eV, where 0.5 was allowed and predicting no change gives 1.03", "least_change_taken_as_resolved": "0.65 eV"}}, "failed": {"barrier for electrons": "an error in a change of 1.63 eV, against a bar of 0.50 and 1.60 for predicting no change"}}, "known_limit": "Against 12 measured cases on GaN and SiC, ten of this method's conduction edges were within about 0.8 eV, as often high as low. MgO's was about 3 eV too low, and that of an oxide of Al and Ti 1.5 eV too high. So a change in the barrier for electrons between insulators was no better than predicting none.", "caveats": ["By our own rule, a cell is partly crystallised if its cations' strongest Bragg peak is over half a perfect crystal's. Glassy ones have 0.15 to 0.4 of it, and some lie between.", "The hybrid's gaps of these glasses can miss those of real films by about 2 eV either way. Silica's is 9.9 eV against a measured 8.9 (Afanas'ev and Stesmans, 2000), and MgO's barriers on GaN are 2.3 eV for holes and 0.1 for electrons, against a measured 1.2 and 2.8 (Supardan and colleagues, 2019)."], "quench_ps": 14.4, "partly_crystallised": false, "density_g_cm3": 3.349, "optical_permittivity_zz": 2.46, "gap_ev": {"r2scan": 3.753, "hse06": 4.953, "dielectric_dependent_pbe0": 7.368, "dielectric_dependent_pbe0_with_vibrations": 7.081}, "cations": {"Ge": {"anions_around": 4.188, "median_bond_angstrom": 1.746}, "Si": {"anions_around": 4.0, "median_bond_angstrom": 1.628}}, "largest_force_left_ev_angstrom": 0.041, "structure_from_learned_potential": {"lattice_angstrom": [[12.381, 0.0, 0.0], [0.0, 12.381, 0.0], [0.0, 0.0, 12.381]], "sites_fractional": [["O", 0.3932, 0.7809, 0.7962], ["Ge", 0.2279, 0.6876, 0.2739], ["O", 0.906, 0.4986, 0.9622], ["O", 0.7831, 0.3277, 0.9087], ["Ge", 0.5328, 0.9041, 0.025], ["O", 0.1245, 0.5398, 0.8832], ["Ge", 0.2204, 0.4466, 0.8397], ["O", 0.6074, 0.9926, 0.1061], ["O", 0.2561, 0.9206, 0.552], ["Ge", 0.0489, 0.7191, 0.6632], ["O", 0.425, 0.28, 0.6697], ["O", 0.3173, 0.7486, 0.187], ["O", 0.65, 0.4282, 0.2489], ["O", 0.7758, 0.8303, 0.7844], ["O", 0.7225, 0.8253, 0.218], ["O", 0.054, 0.0444, 0.5793], ["O", 0.5327, 0.9293, 0.3109], ["O", 0.1648, 0.3195, 0.8012], ["Ge", 0.4143, 0.2419, 0.3869], ["Ge", 0.6205, 0.5072, 0.7003], ["O", 0.4376, 0.1027, 0.3998], ["O", 0.0937, 0.1627, 0.4239], ["O", 0.5549, 0.4341, 0.0424], ["O", 0.4863, 0.0784, 0.7084], ["O", 0.8362, 0.5784, 0.4802], ["Ge", 0.6772, 0.2737, 0.8375], ["Si", 0.7551, 0.7275, 0.1352], ["O", 0.2815, 0.2758, 0.421], ["Ge", 0.6515, 0.9466, 0.235], ["Ge", 0.1707, 0.2378, 0.3411], ["O", 0.4682, 0.5805, 0.1836], ["Ge", 0.9597, 0.9774, 0.0213], ["O", 0.2967, 0.3825, 0.9428], ["Ge", 0.999, 0.7456, 0.1344], ["Ge", 0.0349, 0.5498, 0.9904], ["O", 0.7056, 0.1494, 0.7794], ["O", 0.035, 0.801, 0.7761], ["Ge", 0.5326, 0.2932, 0.0391], ["O", 0.0669, 0.5646, 0.4567], ["Si", 0.8207, 0.6396, 0.597], ["O", 0.8267, 0.3699, 0.1128], ["O", 0.2204, 0.1895, 0.2158], ["O", 0.3937, 0.6589, 0.6075], ["Si", 0.3466, 0.7984, 0.9161], ["O", 0.7422, 0.5678, 0.6715], ["Si", 0.3823, 0.161, 0.7091], ["O", 0.6314, 0.2367, 0.1247], ["Ge", 0.6232, 0.0998, 0.6729], ["O", 0.56, 0.2492, 0.9096], ["Ge", 0.3559, 0.1855, 0.1702], ["Ge", 0.0479, 0.2166, 0.062], ["O", 0.1226, 0.3838, 0.3365], ["O", 0.2482, 0.7343, 0.406], ["O", 0.6835, 0.6184, 0.1374], ["O", 0.0313, 0.2812, 0.1914], ["Ge", 0.1824, 0.498, 0.4121], ["Ge", 0.9441, 0.5973, 0.392], ["O", 0.9362, 0.6368, 0.6594], ["O", 0.5025, 0.3247, 0.4494], ["O", 0.1752, 0.1886, 0.0046], ["O", 0.625, 0.2092, 0.5825], ["O", 0.7224, 0.0469, 0.3006], ["Ge", 0.1259, 0.8897, 0.8364], ["O", 0.0845, 0.4859, 0.11], ["O", 0.8758, 0.6887, 0.1719], ["O", 0.8301, 0.9729, 0.9649], ["O", 0.9437, 0.7375, 0.3742], ["O", 0.568, 0.7976, 0.6562], ["O", 0.6107, 0.8999, 0.907], ["O", 0.0555, 0.9761, 0.9205], ["Ge", 0.6997, 0.8467, 0.6651], ["Ge", 0.7486, 0.869, 0.9166], ["Ge", 0.2311, 0.8743, 0.4241], ["O", 0.2451, 0.5488, 0.2963], ["O", 0.8502, 0.1403, 0.4693], ["O", 0.0573, 0.7947, 0.5468], ["O", 0.9831, 0.3065, 0.9755], ["O", 0.7629, 0.7644, 0.0094], ["O", 0.6872, 0.9825, 0.6275], ["O", 0.3104, 0.502, 0.7473], ["Ge", 0.1869, 0.0258, 0.6203], ["Ge", 0.5335, 0.3187, 0.5868], ["O", 0.168, 0.6476, 0.6728], ["Ge", 0.426, 0.6959, 0.1152], ["Si", 0.4258, 0.0047, 0.3122], ["O", 0.4008, 0.905, 0.9753], ["O", 0.9175, 0.9351, 0.4587], ["O", 0.7877, 0.2474, 0.2964], ["O", 0.5336, 0.7868, 0.1073], ["O", 0.7753, 0.7622, 0.5789], ["O", 0.2854, 0.1279, 0.6266], ["O", 0.2183, 0.8168, 0.9138], ["O", 0.642, 0.3748, 0.746], ["O", 0.2642, 0.4859, 0.5239], ["O", 0.194, 0.9779, 0.7531], ["O", 0.9387, 0.081, 0.3042], ["O", 0.5508, 0.4606, 0.5879], ["Ge", 0.9782, 0.0703, 0.4511], ["Ge", 0.0298, 0.4195, 0.2213], ["Ge", 0.7229, 0.3175, 0.197], ["Si", 0.9991, 0.8388, 0.4381], ["O", 0.9339, 0.4988, 0.2879], ["O", 0.4053, 0.0556, 0.1913], ["O", 0.0306, 0.6888, 0.0089], ["O", 0.968, 0.1044, 0.0793], ["O", 0.0962, 0.7003, 0.226], ["O", 0.9876, 0.8844, 0.1238], ["O", 0.4275, 0.2771, 0.2505], ["Ge", 0.2483, 0.2523, 0.8997], ["Ge", 0.2815, 0.5778, 0.632], ["O", 0.5459, 0.6004, 0.7761], ["O", 0.4024, 0.2313, 0.0459], ["Ge", 0.5908, 0.5153, 0.1548], ["Si", 0.8211, 0.1263, 0.3391], ["Ge", 0.4768, 0.708, 0.7117], ["Si", 0.8716, 0.3742, 0.9893], ["O", 0.3359, 0.1658, 0.833], ["O", 0.3204, 0.9345, 0.3359], ["O", 0.101, 0.8952, 0.3723], ["O", 0.3755, 0.6877, 0.9836]]}, "structure_after_r2scan": {"lattice_angstrom": [[12.041, -0.196, -0.357], [-0.196, 12.217, -0.346], [-0.357, -0.346, 12.929]], "sites_fractional": [["O", 0.4417, 0.7331, 0.8405], ["Ge", 0.2384, 0.6876, 0.2786], ["O", 0.9198, 0.4232, 0.9567], ["O", 0.7905, 0.2399, 0.9534], ["Ge", 0.5399, 0.9143, 0.0147], ["O", 0.1326, 0.5386, 0.9429], ["Ge", 0.2005, 0.4484, 0.8601], ["O", 0.5983, 0.0124, 0.1066], ["O", 0.2458, 0.9759, 0.5013], ["Ge", 0.0586, 0.7391, 0.637], ["O", 0.4463, 0.2791, 0.6827], ["O", 0.3518, 0.7359, 0.217], ["O", 0.6633, 0.4556, 0.2372], ["O", 0.776, 0.8234, 0.7997], ["O", 0.7062, 0.8576, 0.2265], ["O", 0.0367, 0.0657, 0.5762], ["O", 0.4922, 0.9425, 0.279], ["O", 0.1541, 0.3103, 0.8639], ["Ge", 0.3888, 0.2591, 0.3679], ["Ge", 0.6693, 0.4714, 0.7226], ["O", 0.4009, 0.1174, 0.3661], ["O", 0.0888, 0.1498, 0.4151], ["O", 0.6122, 0.448, 0.0269], ["O", 0.4664, 0.0674, 0.7091], ["O", 0.8231, 0.5642, 0.4869], ["Ge", 0.6974, 0.2512, 0.8467], ["Si", 0.7641, 0.7748, 0.1446], ["O", 0.2584, 0.3011, 0.4013], ["Ge", 0.624, 0.972, 0.2346], ["Ge", 0.1333, 0.247, 0.3356], ["O", 0.4856, 0.5813, 0.143], ["Ge", 0.0155, 0.9631, 0.9978], ["O", 0.3331, 0.4143, 0.9153], ["Ge", 0.0109, 0.7445, 0.1205], ["Ge", 0.0224, 0.5122, 0.0185], ["O", 0.6999, 0.1314, 0.7702], ["O", 0.0338, 0.8219, 0.7469], ["Ge", 0.555, 0.3129, 0.0239], ["O", 0.0586, 0.5937, 0.4415], ["Si", 0.8311, 0.6282, 0.6021], ["O", 0.8528, 0.3527, 0.1329], ["O", 0.2023, 0.1953, 0.2179], ["O", 0.3973, 0.5858, 0.6598], ["Si", 0.3514, 0.7909, 0.9116], ["O", 0.7703, 0.5627, 0.6876], ["Si", 0.3787, 0.168, 0.7157], ["O", 0.632, 0.2502, 0.123], ["Ge", 0.6046, 0.074, 0.6719], ["O", 0.5676, 0.258, 0.8992], ["Ge", 0.3396, 0.2104, 0.1435], ["Ge", 0.0908, 0.1878, 0.1125], ["O", 0.082, 0.3927, 0.3519], ["O", 0.2443, 0.7647, 0.3958], ["O", 0.721, 0.6476, 0.1529], ["O", 0.0183, 0.2574, 0.2251], ["Ge", 0.1656, 0.506, 0.4139], ["Ge", 0.919, 0.5949, 0.3956], ["O", 0.9623, 0.6318, 0.6385], ["O", 0.4853, 0.3213, 0.4565], ["O", 0.2258, 0.2142, 0.0397], ["O", 0.6044, 0.1646, 0.5705], ["O", 0.678, 0.082, 0.3139], ["Ge", 0.144, 0.9047, 0.8024], ["O", 0.068, 0.4527, 0.1356], ["O", 0.8957, 0.7935, 0.1792], ["O", 0.8741, 0.9751, 0.9606], ["O", 0.902, 0.7331, 0.3755], ["O", 0.5743, 0.7414, 0.6723], ["O", 0.6264, 0.9338, 0.9118], ["O", 0.0963, 0.9971, 0.8958], ["Ge", 0.6974, 0.8211, 0.6807], ["Ge", 0.7619, 0.8849, 0.9225], ["Ge", 0.2044, 0.9012, 0.3889], ["O", 0.246, 0.5515, 0.3156], ["O", 0.8394, 0.1611, 0.4725], ["O", 0.0456, 0.8147, 0.5287], ["O", 0.9996, 0.2405, 0.0198], ["O", 0.7503, 0.7949, 0.0213], ["O", 0.6597, 0.9484, 0.6369], ["O", 0.1915, 0.4997, 0.7391], ["Ge", 0.1775, 0.0474, 0.5991], ["Ge", 0.5346, 0.2888, 0.5795], ["O", 0.1957, 0.697, 0.6383], ["Ge", 0.4256, 0.7035, 0.1097], ["Si", 0.3863, 0.0214, 0.2738], ["O", 0.4044, 0.91, 0.959], ["O", 0.8932, 0.9429, 0.4516], ["O", 0.7784, 0.274, 0.312], ["O", 0.5368, 0.7922, 0.0845], ["O", 0.7839, 0.752, 0.5963], ["O", 0.2721, 0.1578, 0.6327], ["O", 0.2348, 0.8106, 0.8533], ["O", 0.7349, 0.3737, 0.7947], ["O", 0.2358, 0.4849, 0.53], ["O", 0.2093, 0.973, 0.7094], ["O", 0.9021, 0.0867, 0.3074], ["O", 0.6151, 0.408, 0.607], ["Ge", 0.9588, 0.0783, 0.4492], ["Ge", 0.9843, 0.4025, 0.2302], ["Ge", 0.724, 0.3324, 0.2044], ["Si", 0.9704, 0.8426, 0.4257], ["O", 0.8997, 0.5021, 0.2858], ["O", 0.3804, 0.0766, 0.1603], ["O", 0.9549, 0.6312, 0.0447], ["O", 0.0569, 0.0492, 0.1054], ["O", 0.1128, 0.6954, 0.2046], ["O", 0.0592, 0.8348, 0.0329], ["O", 0.4071, 0.2998, 0.2406], ["Ge", 0.2873, 0.2723, 0.9224], ["Ge", 0.2542, 0.5697, 0.6437], ["O", 0.5781, 0.5497, 0.7946], ["O", 0.4149, 0.2675, 0.036], ["Ge", 0.6221, 0.5414, 0.1379], ["Si", 0.7958, 0.1475, 0.3492], ["Ge", 0.4976, 0.6535, 0.7434], ["Si", 0.8905, 0.3112, 0.0109], ["O", 0.3422, 0.1783, 0.8353], ["O", 0.2715, 0.953, 0.2849], ["O", 0.0632, 0.8915, 0.3498], ["O", 0.3314, 0.7055, 0.0026]]}, "run_times": ["r²SCAN and HSE06 on the channel's crystal in our DFT code (8 atoms): 8 s on 16 vCPUs (Intel Xeon).", "melt, quench and vibrations of the glass with PET-MAD, 6 runs (120 atoms): 2,340 to 3,196 s each on 4 vCPUs (AMD EPYC).", "r²SCAN relaxation of the glass in our DFT code, 6 runs (120 atoms): 107 to 389 s each on 16 vCPUs (AMD EPYC, Intel Xeon).", "levels of the glass in our DFT code, once with HSE06 and twice with dielectric-dependent PBE0, 6 runs (120 atoms): 426 to 855 s each on 16 vCPUs (AMD EPYC, Intel Xeon).", "melt and quench of the insulator on the channel with PET-MAD, 10 runs (285 atoms): 647 to 4,274 s each on 16 vCPUs (AMD EPYC, Intel Xeon).", "r²SCAN relaxation of the stack in our DFT code, 10 runs (381 atoms): 244 to 818 s each on 16 vCPUs (Intel Xeon)."]}